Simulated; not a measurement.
{"formula": "CaPd4Si2", "space_group": "P4_2/mnm", "property": "plasma frequency and Fermi velocity", "method": {"name": "r²SCAN", "program": "The DFT code and BoltzTraP2 26.3.1", "known_error": "In our tests on 28 metals, its plasma frequencies missed the measured ones by 13% in the median and were mostly too high, most of all in the magnets Fe and FeSn, at 1.7 and 2.6 times the measured."}, "notes": ["BoltzTraP2 interpolated the bands from 612 irreducible k-points. The sums over the Fermi surface are at 300 K, without spin–orbit coupling. The plasma frequency is Drude's, unscreened. All electrons are taken to have one mean free path λ, which isn't calculated. Correlations that make electrons heavier are left out."], "structure": {"cell": {"a": 7.831, "c": 3.728}, "sites": [["Ca", "2a", 0, 0, 0], ["Pd", "8i", 0.1774, 0.5741, 0], ["Si", "4f", 0.2707, 0.2707, 0]], "relaxed_in": "r²SCAN", "starting_structure": "a calculated one from the Alexandria database"}, "values": {"plasma_frequency_eV": 4.39, "rms_fermi_velocity_1e5_m_per_s": 4.81, "resistivity_times_mean_free_path_1e-16_ohm_m2": 13.5, "lowest_plasma_frequency_eV": 3.98, "highest_plasma_frequency_eV": 5.1, "resistivity_times_mean_free_path_along_best_axis_1e-16_ohm_m2": 11.9, "resistivity_times_mean_free_path_along_worst_axis_1e-16_ohm_m2": 14.4}, "ground_state": {"method": "r²SCAN", "program": "dft", "energy_above_hull_meV_per_atom": 21, "magnetic_order": "none"}, "notes_on_the_results": {"notes": ["The plasma frequency is 3.98 eV in the ab plane and 5.10 along c, with a root mean square of 4.39. On their own k-mesh, these sums have 0.52 states per eV and atom at the Fermi level.", "The resistivity times λ is 14.4 × 10⁻¹⁶ Ω m² in the ab plane and 11.9 along c, with a harmonic mean of 13.5."]}, "run_times": {"this_property": ["r²SCAN single point with band energies, 7 runs (14 atoms, 192 k-points): from 13 s (bands at 48 k-points) to 24 s (bands at 612 k-points) on 16 vCPUs (AMD EPYC), summing to 2.0 min.", "BoltzTraP2, band interpolation and Boltzmann transport, 4 runs (14 atoms, 8 bands): from 4 s (48 irreducible k-points) to 6 s (612 irreducible k-points) on 4 vCPUs (AMD EPYC), summing to 19 s.", "Together these used 33 vCPU-minutes."]}}